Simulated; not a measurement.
{"formula": "CeAgNSe", "space_group": "P4/nmm", "property": "orbital make-up of the electronic states", "method": {"name": "r²SCAN, with Löwdin's projections of the states", "program": "our DFT code", "known_error": "In our tests on 61 crystals, our DFT code and VASP agreed within 0.05 eV on a centre and 1 point on a share nine times in ten, but another choice of orbitals often changes a share by 10 to 60% of itself, and typically moves a centre by 0.1 eV, or by 0.3 for an early metal's d and 0.7 for a metal's p."}, "notes": ["Our DFT code projects the states on free atoms' orbitals, made orthogonal by Löwdin's method, and our own script averages over energy, so counts and shares are approximate.", "A shell's centre is the mean energy of the middle 80% of its filled states, over all its element's atoms, and its marks are the means around their 10% and 90% points. Its count includes its share of the bonds, so a formally empty shell has one too.", "What a shell has below the lowest energy that is counted, as in the 2s bands of N, O and F, is left out, so its count can be short.", "Energies are from the valence-band top, and states are counted down to −12 eV. A shell may have gaps between its marks, so its centre is a mean and needn't be a level. Weight in a distant band can pull a mark far out, and the centre too.", "The shares of the highest filled and the lowest empty state are means over any states that are degenerate with them. Those within 0.3 eV can differ, since a flatter band nearby can outweigh that state.", "The rest of the states lies in shells that aren't named, such as most elements' outer s, or in no orbital, as between the atoms. Most metals' empty p shells aren't projected on, so their neighbours' counts and shares take in part of that weight.", "The d shell of Ce is wide enough to take in part of the neighbours' states, so its weight in the filled states can be too high.", "These states are calculated without spin–orbit coupling, which would split Ce 4f and Se 4p.", "The remaining notes are on the crystal's structure and ground state.", "r²SCAN puts Cu's and Ag's filled d levels too high, so such a compound's gap is typically 0.6 to 1.1 eV too narrow, and can close."], "structure": {"origin_choice": 2, "cell": {"a": 4.007, "c": 9.441}, "sites": [["Ag", "2a", 0.75, 0.25, 0], ["Ce", "2c", 0.25, 0.25, 0.382], ["N", "2b", 0.75, 0.25, 0.5], ["Se", "2c", 0.25, 0.25, 0.7973]], "relaxed_in": "r²SCAN", "starting_structure": "a calculated one, made by putting other elements into a structure from the Materials Project or the Crystallography Open Database and relaxing it with the learned potential PET-OMat"}, "values": {"filled_shells": {"Ag 4d": {"electrons_per_atom": 9.8, "centre_eV": -4.14, "lower_mark_eV": -5.3, "upper_mark_eV": -2.4}, "Ce 5d": {"electrons_per_atom": 1.8, "centre_eV": -2.95, "lower_mark_eV": -7.6, "upper_mark_eV": -1.6}, "Ce 4f": {"electrons_per_atom": 1.0, "centre_eV": -1.45, "lower_mark_eV": -2.8, "upper_mark_eV": -0.7}, "N 2p": {"electrons_per_atom": 3.7, "centre_eV": -2.2, "lower_mark_eV": -3.2, "upper_mark_eV": -1.0}, "Se 4p": {"electrons_per_atom": 4.7, "centre_eV": -2.67, "lower_mark_eV": -5.1, "upper_mark_eV": -0.8}}, "shares_within_0.3_eV_of_the_valence_band_top_percent": {"Se 4p": 56, "Ce 4f": 17, "N 2p": 13, "Ag 4d": 11, "Ce 5d": 1, "the rest": 2}, "shares_within_0.3_eV_of_the_conduction_band_bottom_percent": {"Ce 4f": 97, "Ce 5d": 1, "Se 4p": 1, "the rest": 1}, "shares_of_the_highest_filled_state_percent": {"Se 4p": 57, "Ce 4f": 17, "N 2p": 14, "Ag 4d": 10, "the rest": 1}, "shares_of_the_lowest_empty_state_percent": {"Ce 4f": 91, "Ce 5d": 3, "the rest": 5}}, "ground_state": {"method": "r²SCAN", "program": "our DFT code", "energy_above_hull_meV_per_atom": 36, "magnetic_order": "none"}, "run_times": {"this_property": ["Our DFT code, r²SCAN single point with density of states (8 atoms, 147 k-points, 1,176-point k-mesh for the density of states): 18 s on 16 vCPUs (Intel Xeon)."]}}